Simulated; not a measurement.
{"formula": "IBrCl5", "space_group": "C2", "property": "relaxed structure and formation energy", "method": {"name": "r²SCAN+rVV10", "program": "dft", "known_error": "On crystals of molecules or chains in our tests, it missed measured formation enthalpies by 0.07 eV per atom and volumes by 3% on average. Its competing phases and elements may have used any of our builds. Put on one zero, their energies agreed within 0.13 meV per atom in nine of ten, but about one magnetic run in fifty ended in another state."}, "notes": ["The values with spin–orbit coupling rest on a further run, with no atom moved. All the others leave it out.", "The hull is built from a list of measured and predicted phases of these elements, in the same method. Most of those were relaxed by a learned potential and then loosely by DFT, which in a few left the potential's cell as it was.", "A label such as I1 counts that element's sites, in the structure's order.", "The formation energy is relative to solid I₂, solid Br₂ and Cl₂ molecules.", "Our list of phases has no other structure of this formula, so none was compared.", "The gap of a halide in r²SCAN+rVV10 is typically 25 to 35% too narrow, by our tests."], "structure": {"cell": {"a": 9.748, "b": 12.311, "c": 7.595, "beta": 100.91}, "sites": [["I", "2a", 0, 0, 0], ["I", "2b", 0, 0.1688, 0.5], ["Br", "4c", 0.0041, 0.5694, 0.7511], ["Cl", "2a", 0, 0.4494, 0], ["Cl", "2b", 0, 0.6873, 0.5], ["Cl", "4c", 0.1116, 0.8702, 0.8483], ["Cl", "4c", 0.1235, 0.1675, 0.8393], ["Cl", "4c", 0.1617, 0.3099, 0.4394], ["Cl", "4c", 0.166, 0.0281, 0.4456]], "relaxed_in": "r²SCAN+rVV10", "before_relaxation": {"source": "a calculated one from the Alexandria database", "space_group": "C2", "cell": {"a": 10.997, "b": 13.253, "c": 7.898, "beta": 96.44}, "sites": [["I", "2a", 0, 0, 0], ["I", "2b", 0, 0.1564, 0.5], ["Br", "4c", 0.0001, 0.5665, 0.7496], ["Cl", "2a", 0, 0.4618, 0], ["Cl", "2b", 0, 0.6707, 0.5], ["Cl", "4c", 0.0957, 0.8773, 0.8405], ["Cl", "4c", 0.101, 0.1538, 0.8242], ["Cl", "4c", 0.1473, 0.2883, 0.4427], ["Cl", "4c", 0.1491, 0.0264, 0.434]]}}, "values": {"formation_energy_eV_per_atom": -0.213, "energy_above_hull_meV_per_atom": 57, "cohesive_energy_eV_per_atom": 1.57, "band_gap_eV": 1.11, "gap_is_direct": false, "least_direct_gap_eV": 1.18, "density_g_per_cm3": 2.85, "volume_Å3_per_atom": 31.97, "magnetic_order": "none", "formation_energy_with_spin_orbit_eV_per_atom": -0.211, "band_gap_with_spin_orbit_eV": 1.02, "least_direct_gap_with_spin_orbit_eV": 1.08, "dimensions_of_bonding": 1, "is_polar": true, "nearest_neighbours_Å": {"I–Cl": 2.35, "Br–Cl": 2.39}, "neighbours": {"I1": "4 Cl (2 at 2.35 and 2 at 2.78 Å, the nearest two 94° apart)", "I2": "6 Cl (2 at 2.45, 2 at 2.46 and 2 at 2.63 Å) [ICl₆ octahedron]", "Br": "2 Cl at 2.39 and 2.41 Å (178° apart)", "Cl1 and Cl2": "2 Br at 2.39 to 2.41 Å (104 to 105° apart)", "Cl3, Cl5 and Cl6": "1 I at 2.35 to 2.46 Å", "Cl4": "2 I at 2.63 and 2.78 Å (106° apart)"}, "lowest_mixture_of_other_formulas": [{"formula": "ICl3", "space_group": "P-1", "share_of_atoms": 0.571, "formation_energy_eV_per_atom": -0.355, "structure_is_from": "the Materials Project"}, {"formula": "BrCl", "space_group": "Cmcm", "share_of_atoms": 0.286, "formation_energy_eV_per_atom": -0.132, "structure_is_from": "the Materials Project"}, {"formula": "Cl2", "space_group": "Cmce", "share_of_atoms": 0.143, "formation_energy_eV_per_atom": -0.207, "structure_is_from": "the Materials Project"}], "energy_above_that_mixture_meV_per_atom": 57}, "notes_on_the_results": {"notes": ["DFT reaches this structure both by itself and after a learned potential has taken the relaxation's first steps. No distortion of lower symmetry was looked for, except any that an order of spins or orbitals brings, so the crystal may be unstable against one.", "Through its 4 Cl, I1 shares corners with 2 I (I–Cl–I 106°). Through its 6 Cl, I2 shares corners with 2 I (I–Cl–I 106°). That count leaves out Br.", "The strongest bonds, judged by their lengths, form chains, and the shortest contact between those is Cl–Cl at 3.20 Å.", "No moments survive from a start with parallel spins.", "The band gap is indirect, from the zone-boundary point k = (0, 1, 0) to the zone-boundary point k = (0.5, 0.5, −0.5). The least direct gap lies at the zone-boundary point k = (0, 1, 0). Here k is in the reciprocal axes of the conventional cell."]}, "run_times": {"relaxation_and_ground_state": ["The learned potential PET-MAD, first guess at the structure, which DFT may not use (14 atoms): 12 s on 4 vCPUs (Intel Xeon).", "r²SCAN+rVV10 single point, 2 runs (14 atoms): 19 s (18 k-points) and 42 s (24 k-points, spin-polarised) on 4 vCPUs (Intel Xeon).", "r²SCAN+rVV10 single point (14 atoms, 24 k-points, spin-polarised): 13 s on 16 vCPUs (Intel Xeon).", "r²SCAN+rVV10 relaxation, 5 runs (14 atoms): from 6 s (24 k-points, 2 steps) to 23 s (24 k-points, 8 steps) on 16 vCPUs, summing to 75 s.", "r²SCAN+rVV10 single point with band energies, 3 runs (14 atoms, 24 k-points): from 10 s (bands at 17 k-points) to 26 s (bands at 81 k-points) on 16 vCPUs (Intel Xeon), summing to 55 s.", "r²SCAN+rVV10+SOC single point with band energies (14 atoms, 18 k-points, bands at 9 k-points): 23 s on 16 vCPUs (Intel Xeon).", "Together these used 49 vCPU-minutes."]}}